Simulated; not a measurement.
{"formula": "CdZnTe2", "space_group": "P3m1", "property": "point defect", "of": {"defect": "Al on Zn's site"}, "method": {"name": "HSE06 supercell at one k-point, with the atoms held where r²SCAN+rVV10 left them after a search in PBEsol, and corrected for its size", "program": "VASP 6.6.1, with our DFT code for the band gap and the permittivities, and pydefect 0.10.1 for the correction"}, "notes": ["Charges from +1 to −1 were calculated, in a supercell of 48 atoms whose images lie 11.5 Å apart. There, at one mean-value k-point, away from Γ, VASP relaxed twelve defect structures with PBEsol, and then, with r²SCAN+rVV10, the best at each charge that the defect held. A relaxation stops, often at its first step in the second functional, once it is predicted to gain under 4 meV more in the first or 8 meV in the second, and that gain is counted. One that runs out of steps may have up to 50 meV left. The size correction (after Kumagai and Oba) uses a static permittivity of 10.1 to 10.5 by axis.", "Only the nearest neighbours are listed, so longer bonds may be left out.", "A shallow level's depth isn't the hybrid's own, since the model takes its mass and permittivity from the study in r²SCAN.", "The remaining notes are on the crystal's structure and ground state.", "The gap in r²SCAN+rVV10 is typically 20 to 30% too narrow, by our tests.", "With spin–orbit coupling a gap in r²SCAN+rVV10 is usually too narrow, so it needn't be nearer the real one than the gap without."], "values": {"host_band_gap_eV": 1.69, "stable_charges": [1, 0], "transition_levels": [{"charges": "+1/0", "above_valence_band_eV": 1.67, "below_conduction_band_eV": 0.02, "kind": "shallow donor"}]}, "structure": {"cell": {"a": 4.434, "c": 7.355}, "sites": [["Cd", "1a", 0, 0, 0], ["Zn", "1b", "1/3", "2/3", 0.4924], ["Te", "1a", 0, 0, 0.3819], ["Te", "1b", "1/3", "2/3", 0.8508]], "relaxed_in": "r²SCAN+rVV10", "starting_structure": "a calculated one from the Alexandria database"}, "ground_state": {"method": "r²SCAN+rVV10", "program": "our DFT code", "energy_above_hull_meV_per_atom": 25, "magnetic_order": "none"}, "notes_on_the_results": {"notes": ["VASP then ran HSE06 on three of the defect's structures and on the perfect cell, with the atoms held. Those are the states that were stable in r²SCAN or might become so, and the hybrid hasn't tested any other charge. The valence-band top is the perfect cell's highest level, moved by r²SCAN's step from its k-point to the true top, and the gap of 1.7 eV is HSE06's by our DFT code. These values leave out spin–orbit coupling, which narrows the ground state's gap by 0.27 eV.", "As the Fermi level rises through the gap, the defect's charge goes from +1 to 0. (+1/0) is shallow: no deeper state of its electron was found, and a hydrogen-like model with a calculated band mass of 0.12 free-electron masses binds it by roughly 0.016 eV. No negative state was found to be stable in the gap (though the crossing (+1/−1) lies only 0.25 eV inside the conduction band).", "Counting from the valence-band top, the study from r²SCAN+rVV10's energies, in the same gap, has (+1/0) shallow, about 0.016 eV from the conduction-band bottom by a hydrogen-like model.", "At a charge of +1, it has 4 Te at 2.64 to 2.69 Å, where Zn had 4 Te at 2.64 to 2.69 Å.", "The remaining notes are on the crystal's structure and ground state.", "Another structure of this formula, one from the Materials Project in space group I-42d, lies 22 meV per atom below the crystal."], "on_the_method": {"known_error": "Twenty donors' levels were 0.13 eV from measured ones on average, but the eight deeper than 0.1 eV were 0.3 off and the worst 1.2."}}, "run_times": {"this_property": ["Our DFT code, r²SCAN single point, 2 runs (4 atoms): 3 s (75 k-points) and 6 s (375 k-points) on 4 vCPUs (AMD EPYC).", "Our DFT code, r²SCAN single point with band energies, 2 runs (4 atoms, 75 k-points): 4 s (bands at 7 k-points) and 7 s (bands at 68 k-points) on 4 vCPUs (AMD EPYC).", "Our DFT code, HSE06 single point (4 atoms, 144 k-points): 20 s on 16 vCPUs (AMD EPYC).", "Our DFT code, r²SCAN single point with band energies (4 atoms, 196 k-points, bands at 4 k-points): 6 s on 4 vCPUs (AMD EPYC).", "Our DFT code, r²SCAN DFPT Γ-point phonons, permittivity and Born charges with their ground state (4 atoms, 240 k-points, 756-point k-mesh for the density and further k-points of its own for the field's response): 38 s on 16 vCPUs (AMD EPYC).", "pydefect, finite-size charge corrections, 20 runs: 2 to 3 s each on 4 vCPUs (AMD EPYC), summing to 45 s.", "Its runs, timed or not, include those on the perfect crystal, and the semilocal search for the defect's structures."]}}